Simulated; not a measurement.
{"formula": "MgMnGa4Se8", "space_group": "P-4", "property": "band gap and magnetic moments under pressure", "method": {"name": "r²SCAN+rVV10, from cells of slightly less and more volume with the shape and atoms relaxed, at 0 K", "program": "dft", "known_error": "In our tests of r²SCAN on nine mostly stiff crystals without moments, the gap's dE/d ln V was on average 1.0 eV from the measured one and its dE/dP 7 meV per GPa, though a soft crystal's error per GPa can be many times that, and those tests say nothing of a magnet's slopes."}, "notes": ["The remaining notes are on the crystal's structure and ground state.", "Without a U, the gap in r²SCAN+rVV10 of a compound with moments on an open d shell can be several times too narrow.", "r²SCAN+rVV10 can choose the wrong magnetic order, or give one to a crystal that really has none."], "caution": "Some of these results are doubtful; see the notes after them.", "values": {"gap_slope_with_pressure_meV_per_GPa": null, "gap_slope_with_log_volume_eV": null, "least_direct_gap_slope_with_log_volume_eV": null, "log_moment_slope_with_log_volume": 0.04, "hydrostatic_bulk_modulus_GPa": 40.9}, "structure": {"cell": {"a": 5.685, "c": 10.767}, "sites": [["Mg", "1a", 0, 0, 0], ["Mn", "1d", 0.5, 0.5, 0.5], ["Ga", "1b", 0, 0, 0.5], ["Ga", "1c", 0.5, 0.5, 0], ["Ga", "2g", 0, 0.5, 0.2508], ["Se", "4h", 0.2327, 0.2484, 0.634], ["Se", "4h", 0.2537, 0.73, 0.8636]], "relaxed_in": "r²SCAN+rVV10", "starting_structure": "a calculated one, made by putting other elements into a structure from the Materials Project or the Crystallography Open Database and relaxing it with the learned potential PET-OMat"}, "ground_state": {"method": "r²SCAN+rVV10", "program": "dft", "energy_above_hull_meV_per_atom": 0, "band_gap_eV": 2.21, "magnetic_order": "antiferromagnetic"}, "notes_on_the_results": {"notes": ["With 2% less and more volume (steps of 0.02 in ln V), and the shape and atoms relaxed, in the same magnetic order, the pressure changes by +0.85 and −0.78 GPa, which is a bulk modulus of 40.9 GPa. Each 1% of volume changes a by 0.39% and c by 0.22%.", "The r²SCAN+rVV10 gap changes by +34 meV when squeezed and by −44 meV when stretched. Those make no single slope. The squeezed side alone gives a dE/d ln V of −1.69 eV and the stretched side −2.20, and neither counts as a result.", "The least direct gap changes by +43 meV when squeezed and by −52 meV when stretched. Those make no single slope. The squeezed side alone gives a dE/d ln V of −2.13 eV and the stretched side −2.60, and neither counts as a result.", "The integral of the spin density's size, which is 0.36 μB per atom, changes by −0.09% when squeezed and by +0.09% when stretched, so d ln m/d ln V is 0.04."]}, "run_times": {"this_property": ["r²SCAN+rVV10 relaxation in a fixed cell, 7 runs (28 atoms, 64 k-points, spin-polarised): from 78 s (1 step) to 3.6 min (4 steps) on 16 vCPUs (AMD EPYC), summing to 16 min.", "r²SCAN+rVV10 single point with band energies, 3 runs (28 atoms, 64 k-points, bands at 28 k-points, spin-polarised): 70 s to 1.7 min each on 16 vCPUs (AMD EPYC), summing to 4.3 min.", "Together these used 5.4 vCPU-hours."]}}